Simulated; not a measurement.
{"formula": "Pt2MnAl", "space_group": "P4/mmm", "property": "orbital make-up of the electronic states", "method": {"name": "r²SCAN, with Löwdin's projections of the states", "program": "our DFT code", "known_error": "In our tests on 61 crystals, our DFT code and VASP agreed within 0.05 eV on a centre and 1 point on a share nine times in ten, but another choice of orbitals often changes a share by 10 to 60% of itself, and typically moves a centre by 0.1 eV, or by 0.3 for an early metal's d and 0.7 for a metal's p."}, "notes": ["Our DFT code projects the states on free atoms' orbitals, made orthogonal by Löwdin's method, and our own script averages over energy, so counts and shares are approximate.", "A shell's centre is the mean energy of the middle 80% of its filled states, over all its element's atoms, and its marks are the means around their 10% and 90% points. Its count includes its share of the bonds, so a formally empty shell has one too.", "Energies are from the Fermi level, and states are counted down to −12 eV, or −17 for Al 3p. A shell may have gaps between its marks, so its centre is a mean and needn't be a level. Weight in a distant band can pull a mark far out, and the centre too.", "Densities of states are of both spins, and are converged to about 5%, except beside narrow peaks and in dips. Those at the Fermi level are averaged over about 0.1 eV, so beside a steep edge they take in its tail.", "The rest of the states lies in shells that aren't named, such as most elements' outer s, or in no orbital, as between the atoms. Most metals' empty p shells aren't projected on, so their neighbours' counts and shares take in part of that weight.", "These states are calculated without spin–orbit coupling, which would split Pt 5d.", "The remaining notes are on the crystal's structure and ground state.", "r²SCAN can give a metal moments that are too large, or that the real one lacks, and can choose the wrong order."], "values": {"filled_shells": {"Pt 5d": {"electrons_per_atom": 9.0, "centre_eV": -4.25, "lower_mark_eV": -6.4, "upper_mark_eV": -2.1}, "Mn 3d": {"electrons_per_atom": 5.5, "centre_eV": -3.32, "lower_mark_eV": -5.7, "upper_mark_eV": -1.6}, "Al 3p": {"electrons_per_atom": 2.3, "centre_eV": -4.92, "lower_mark_eV": -8.1, "upper_mark_eV": -1.2}}, "states_at_the_fermi_level_per_eV_per_atom": 0.18, "mean_states_per_eV_per_atom_in_ranges_from_the_fermi_level": {"−1.5 to 0 eV": 0.3, "−0.3 to 0 eV": 0.19, "0 to 0.3 eV": 0.21, "0 to 1.5 eV": 0.47}, "shares_at_the_fermi_level_percent": {"Pt 5d": 33, "Al 3p": 21, "Mn 3d": 21, "the rest": 25}, "states_at_the_fermi_level_per_eV_per_atom_of_its_element": {"Pt 5d": 0.12, "Mn 3d": 0.15, "Al 3p": 0.16}}, "structure": {"cell": {"a": 4.019, "c": 3.591}, "sites": [["Pt", "2e", 0, 0.5, 0.5], ["Mn", "1a", 0, 0, 0], ["Al", "1c", 0.5, 0.5, 0]], "relaxed_in": "r²SCAN", "starting_structure": "a calculated one from the Open Quantum Materials Database"}, "ground_state": {"method": "r²SCAN", "program": "our DFT code", "energy_above_hull_meV_per_atom": 20, "magnetic_order": "antiferromagnetic"}, "notes_on_the_results": {"notes": ["Within 1.5 eV of the Fermi level the density of states, per eV and atom and averaged over about 0.1 eV, is highest (0.79) at +0.60 eV. Within 1.5 eV of the Fermi level it is lowest (0.18) at the Fermi level."]}, "run_times": {"this_property": ["Our DFT code, r²SCAN single point with density of states (8 atoms, 360 k-points, 2,592-point k-mesh for the density of states, spin-polarised): 21 s on 16 vCPUs (Intel Xeon)."]}}